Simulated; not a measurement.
{"formula": "Ba13Sn8Si6As22", "space_group": "I-42m", "property": "point defect", "of": {"defect": "C on As's site", "site": ["As", "8g", 0.1868, 0, 0.5]}, "method": {"name": "r²SCAN+rVV10 supercell at one k-point, searched from several starting structures in PBEsol, corrected for its size, and set against HSE06's band edges", "program": "VASP 6.6.1, with our DFT code for the band edges and the permittivity, and pydefect 0.10.1 for the correction", "known_error": "Twenty-four acceptors' levels were 0.26 eV from measured ones on average, and mostly too deep, and localised holes were up to 0.8 eV too deep; formation energies were 0.5 eV off for Schottky and Frenkel pairs, nearly all in halides, and a like calculation of neutral oxygen vacancies was 0.8 eV off."}, "notes": ["Charges from +1 to −1 were calculated, in a supercell of 49 atoms whose images lie 12.3 Å apart. There, at one mean-value k-point, away from Γ, VASP relaxed 13 defect structures with PBEsol, and then, with r²SCAN+rVV10, the best at each charge that the defect held. A relaxation stops, often at its first step in the second functional, once it is predicted to gain under 4 meV more in the first or 8 meV in the second, and that gain is counted. One that runs out of steps may have up to 50 meV left. The size correction (after Kumagai and Oba) uses a static permittivity taken as 20 to 23 by axis. In our DFT code's perturbation theory with r²SCAN a polar vibration is too near zero in frequency to fix the permittivity, and that vibration is taken as real and very soft. Of three sites it is on the one that is lowest at a charge of −1, by 0.02 and 1.74 eV in PBEsol. Its other charges were started only there, and on another site its levels may differ. Of the five sites that As has, only three were calculated.", "Only the nearest neighbours are listed, so longer bonds may be left out."], "caution": "Some of these results are doubtful; see the notes after them.", "values": {"host_band_gap_eV": 1.18, "stable_charges": [0, -1], "further_charges_may_be_stable": true, "transition_levels": [{"charges": "0/-1", "above_valence_band_eV": 0.07, "below_conduction_band_eV": 1.11}], "formation_energy_with_fermi_level_at_valence_band_top_eV": {"0": 3.14, "-1": 3.2}, "formation_energy_with_fermi_level_in_mid_gap_eV": 2.61, "growth_for_these_energies": {"favours_the_defect": "most", "chemical_potentials_from_elements_at_0_K_eV": {"C": -0.65, "As": -0.49}, "in_equilibrium_with": ["elemental Si", "solid Ba₃Sn₂As₄ from the Materials Project", "solid SiC from the Materials Project", "solid Ba₃Si₂As₄ from the Materials Project"]}, "unpaired_electrons": {"0": 1, "-1": 0}}, "structure": {"cell": {"a": 14.488, "c": 13.624}, "sites": [["Ba", "2a", 0, 0, 0], ["Ba", "8i", 0.1675, 0.1675, 0.326], ["Ba", "16j", 0.1255, 0.367, 0.5844], ["Sn", "16j", 0.0497, 0.2279, 0.8334], ["Si", "4d", 0, 0.5, 0.25], ["Si", "8i", 0.0846, 0.0846, 0.5994], ["As", "4e", 0, 0, 0.2844], ["As", "8g", 0.1868, 0, 0.5], ["As", "8i", 0.1695, 0.1695, 0.9738], ["As", "8i", 0.1791, 0.1791, 0.6981], ["As", "16j", 0.0922, 0.3982, 0.3444]], "relaxed_in": "r²SCAN+rVV10", "starting_structure": "a measured one from the Crystallography Open Database"}, "ground_state": {"method": "r²SCAN+rVV10", "program": "our DFT code", "energy_above_hull_meV_per_atom": 0, "magnetic_order": "none"}, "notes_on_the_results": {"notes": ["Aligned by the mean electrostatic potential, HSE06's valence-band top lies 0.15 eV below r²SCAN+rVV10's, and its conduction-band bottom 0.12 eV above r²SCAN+rVV10's, whose gap is 0.90 eV with the supercell's settings. These values leave out spin–orbit coupling, which narrows the ground state's gap by 0.02 eV. Unless it is said below, a deep level stays put while those edges move, so its depth changes by that edge's shift.", "At the level (0/−1) the hole is localised on a single C (one with 4 Ba and 2 Si neighbours), though it is at the point of spreading. Its energy is taken from the orbital that it empties, in the distorted cell with that orbital filled, since r²SCAN would spread it out, and moves with the valence-band top from r²SCAN to HSE06. In our tests holes that spread this far over their neighbours came out 0.2 to 0.3 eV too deep in a cell of the usual size. So this acceptor may really be shallow. It isn't known whether the defect can turn positive, since no starting structure put a second hole into the first one's distortion.", "At a charge of −1, it has 2 Si at 1.82 Å, where As had 2 Si at 2.35 Å. At a charge of 0 the defect has the localised hole. 44% of its orbital is on one C, with 13% in all on two As nearby. The C's 2 bonds to Si, of 1.82 Å, lengthen by 0.06 Å, and its 4 bonds to Ba, of 3.23 to 3.43 Å, lengthen by between 0.18 and 0.21 Å.", "These further numbers aren't settled. The distortion that traps the hole costs 0.48 eV, so that its light would peak at 0.63 eV.", "With the Fermi level at the valence-band top, the formation energy is 5.14 eV at a charge of +1. By these runs that charge is never stable, and in a larger cell the defect may not keep it.", "The remaining notes are on the crystal's structure and ground state.", "At its size, the gap in r²SCAN+rVV10 is typically 20 to 40% too narrow, by our tests, and can be under half the real one."]}, "run_times": {"this_property": ["Our DFT code, r²SCAN single point (49 atoms, 2×2×2 k-mesh): 42 s on 4 vCPUs (AMD EPYC).", "Our DFT code, r²SCAN single point (49 atoms, 3×3×3 k-mesh): 23 s on 16 vCPUs (AMD EPYC).", "Our DFT code, r²SCAN single point with band energies, 4 runs (49 atoms): from 41 s (3×3×3 k-mesh, bands at 4 k-points) to 87 s (2×2×2 k-mesh, bands at 30 k-points) on 16 vCPUs, summing to 4.3 min.", "Our DFT code, HSE06 single point with band energies (49 atoms, 4 k-points, bands at 1 k-point): 15 min on 32 vCPUs (Intel Xeon).", "Our DFT code, r²SCAN DFPT Γ-point phonons, permittivity and Born charges with their ground state (49 atoms, 3×3×3 k-mesh, further k-points of its own for the field's response): 40 min on 16 vCPUs (Intel Xeon).", "Our DFT code, r²SCAN DFPT Γ-point phonons with their ground state (49 atoms, 4×4×4 k-mesh): 44 min on 16 vCPUs (Intel Xeon).", "pydefect, finite-size charge corrections, 15 runs: 2 s each on 4 vCPUs (AMD EPYC), summing to 30 s.", "Its runs, timed or not, include those on the perfect crystal, and any on an element, but not those behind its hull of competing phases."]}}